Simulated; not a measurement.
{"formula": "Pt2ZnAl", "space_group": "P4/mmm", "property": "surface energy and work function", "of": {"face": "(1 0 1)", "terminations": ["Zn, with Pt at 0.63 Å beneath it as cut", "Pt, with Al at 0.69 Å beneath it as cut"]}, "method": {"name": "r²SCAN on a slab", "program": "dft", "known_error": "In our r²SCAN tests, work functions were 0.2 eV too low on average and up to 0.7 (37 faces of 16 crystals), and five elements' mean surface energies within 21% of measurement; compounds' are untested."}, "notes": ["The surface stress is rough: in our test on one face of a metal, it went from 0.8 to 1.9 N/m with the mesh and the thickness.", "The slab's two sides differ, so its energy and stress are their means, and any pair of numbers is in the order of the terminations.", "The slab is bare and stoichiometric. A learned potential (PET-OMat) chose its cut and starting positions, from which r²SCAN relaxed it, with its middle held. A reconstruction may have been missed, and no other thickness was tried.", "The values leave out spin–orbit coupling."], "values": {"mean_surface_energy_J_per_m2": 1.56, "work_function_eV": [4.37, 4.83], "mean_tensile_surface_stress_averaged_over_directions_N_per_m": 2.7, "outer_atoms_move_out_from_slab_middle_A": [{"Zn": -0.16}, {"Pt": -0.17}]}, "structure": {"cell": {"a": 2.836, "c": 7.088}, "sites": [["Pt", "2g", 0, 0, 0.2621], ["Zn", "1c", 0.5, 0.5, 0], ["Al", "1d", 0.5, 0.5, 0.5]], "relaxed_in": "r²SCAN", "starting_structure": "a calculated one from the Alexandria database", "slab": {"atoms": 24, "thickness_A": 15.8, "surface_cell": {"a": 2.84, "b": 7.63, "gamma": 90.0}}}, "ground_state": {"method": "r²SCAN", "program": "dft", "energy_above_hull_meV_per_atom": 16, "magnetic_order": "none"}, "notes_on_the_results": {"notes": ["The cut breaks 18.5 Pt–Al (2.62 Å), 18.5 Pt–Zn (2.73 Å), 9.2 Pt–Pt (2.84 Å), 4.6 Al–Al (2.84 Å) and 4.6 Zn–Zn (2.84 Å) bonds per nm², for the two new faces together.", "Another cut of this face gives 1.5 J/m²."]}, "run_times": {"this_property": ["The learned potential PET-OMat, first guess at the structure, which DFT may not use (4 atoms): 9 s on 4 vCPUs (AMD EPYC).", "The learned potential PET-OMat, screening and relaxations of candidate slabs, 3 runs (at most 112 atoms): from 15 s (1 face) to 2.2 min (14 faces) on 16 vCPUs, summing to 3.0 min.", "r²SCAN relaxation in a fixed cell, 4 runs (cell with vacuum): from 10 s (16 atoms, 91 k-points, 4 steps) to 2.2 min (48 atoms, 39 k-points, 12 steps) on 16 vCPUs, summing to 3.9 min.", "r²SCAN single point, 5 runs: from 9 s (8 atoms, 2,000 k-points) to 81 s (24 atoms, 160 k-points, cell with vacuum) on 16 vCPUs, summing to 3.6 min.", "r²SCAN single point, 3 runs: from 31 s (4 atoms, 3,600 k-points) to 59 s (8 atoms, 2,000 k-points) on 4 vCPUs (Intel Xeon), summing to 2.3 min.", "Together these used 3.0 vCPU-hours.", "These runs were for 4 cuts of its faces together."]}}